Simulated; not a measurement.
{"reaction": "Ti(NiPr2)(OMe)3 → Ti(NHiPr)(OMe)3 + propene", "what": "Loss of an alkene from NiPr2 in (diisopropylamido)trimethoxotitanium, in the gas", "ligands": {"NiPr2": "diisopropylamido", "OMe": "methoxo", "NHiPr": "isopropylamido"}, "about": "Each species is calculated as one uncharged molecule in vacuum, in its lowest form found, whatever its form in a real solid, liquid or vapour. Molecules are chosen to fill series, and some have never been made.", "series": ["Loss of an alkene from NiPr2 in M(NiPr2)(OMe)3, in the gas", "Loss of an alkene from X in Ti(OMe)3X, in the gas", "Loss of an alkene from NiPr2 in Ti(NiPr2)Z3, in the gas"], "method": {"program": "The DFT code, in Gaussian basis sets, with all electrons and scalar relativity (X2C).", "structures": "Shapes, conformers and spins were searched with the learned potential OrbMol-v2. The lowest few of each spin were then relaxed in PBE0-D3(BJ), which also gave the harmonic vibrations. That used x2c-TZVPPall on C and H, and the energies' basis on other atoms.", "energies": "Single points on those structures, each with a search for lower electronic states, in x2c-TZVPPall (quadruple zeta from K on) with added diffuse functions, and with no counterpoise correction. Open shells are unrestricted, and so is a singlet where that lowers it. Each species has the spin that is lowest in ωB97M-V, which is the main method. ωB97M(2) is a double hybrid.", "CCSD(T)": "On restricted Hartree–Fock orbitals, in x2c-TZVPPall, plus MP2's change on going to x2c-QZVPPall with added diffuse functions. Hf to Hg instead have cc-pwCVTZ-PP and cc-pwCVQZ-PP, with core potentials. The valence is correlated, with any shells just under it, and the rest is frozen. It isn't extrapolated to a complete basis.", "thermal_terms": "An ideal gas at 1 bar, of rigid rotors with PBE0-D3(BJ)'s unscaled harmonic vibrations. The entropy of modes under about 100 cm⁻¹ is damped by Grimme's formula. Only one conformer counts, so entropies and free energies of floppy molecules are rough. All the methods share these terms, and the spin–orbit shift.", "charges_and_bond_orders": "Intrinsic charges and spin populations come from the DFT code's own form of intrinsic atomic orbitals, and bond orders are Wiberg–Mayer indices in similar orbitals.", "spin_orbit_coupling": "Only degenerate radicals' first-order lowering is counted, from their PBE0 orbitals, or for a free atom from the DFT code's built-in PBE atom."}, "check_against_measurements": "This kind of step is unchecked, as the check had no such case. On 16 measured enthalpies of reductive elimination (of H2, CH4, SiH4 or a halogen, mostly from groups 13 and 14), ωB97M-V is off by a mean of 11 kJ/mol (3.7%), and passes the marks that were set beforehand.", "check_of_the_search": "Of 139 random reactions that were searched again, with 2.5 times the effort and other random starts, 0 of 263 species and 2 of 32 saddles came out over 4 kJ/mol lower. The largest fall in a barrier was 41 kJ/mol (13%). The reaction enthalpies moved by a mean of 0.1 kJ/mol (0.04%). That leaves out 1 whose repeat hadn't ended.", "products_less_reactants": {"enthalpy_at_298_K_kJ_per_mol": {"ωB97M-V": 72.0, "PBE0-D3(BJ)": 81.4, "r²SCAN-D4": 73.5, "ωB97M(2)": 77.3, "CCSD(T)": 75.8}, "agreement": "The 5 values agree on its sign. They span 9 kJ/mol, or 13% of ωB97M-V's.", "its_parts_kJ_per_mol": {"ωB97M-V electronic energy": 82.2, "spin–orbit shift": 0.0, "PBE0-D3(BJ) zero-point energy": -12.1, "heating to 298 K": 2.0}, "PBE0-D3(BJ)_entropy_at_298_K_J_per_mol_K": 186, "ωB97M-V_Gibbs_energy_at_1_bar_kJ_per_mol": {"298 K": 17, "500 K": -22, "700 K": -61}, "D3(BJ)_dispersion's_part_of_PBE0's_value_kJ_per_mol": 24.8}, "barrier": {"path": "One step, in the reactant's spin, in which a hydrogen moves from the alkyl group's second carbon to the ligand's donor atom, whose bond to that group breaks. No other mechanism was searched, and one may be faster.", "search": "It's the lowest found in 48 tries with the learned potential OrbMol-v2, refined in PBE0-D3(BJ). Only the potential's own saddle, which lies close by, was followed downhill to both sides.", "check_against_measurements": "This kind of step is unchecked, as the check had no such case. A check on 9 measured activation energies (of β-hydride elimination from alkyls of B, Al and Ga, and of the decay of SiH4, Si2H6 and GeH4) missed its marks, as only 5 gave a saddle in PBE0. With ωB97M-V added for such saddles, 9 of the same cases give one, and ωB97M-V is off by a mean of 10 kJ/mol (6.3%), and most on Si2H6, whose saddle lies under its products. Its changes between like molecules are 83% off, and too few are clear for a verdict.", "from_the_separate_reactants_to_the_saddle_without_tunnelling": {"enthalpy_at_298_K_kJ_per_mol": {"ωB97M-V": 281.7, "PBE0-D3(BJ)": 274.3, "r²SCAN-D4": 265.1, "ωB97M(2)": 281.5, "CCSD(T)": 281.0}, "agreement": "The 5 values agree on its sign. They span 17 kJ/mol, or 6% of ωB97M-V's.", "its_parts_kJ_per_mol": {"ωB97M-V electronic energy": 296.5, "spin–orbit shift": 0.0, "PBE0-D3(BJ) zero-point energy": -14.0, "heating to 298 K": -0.8}, "PBE0-D3(BJ)_entropy_at_298_K_J_per_mol_K": -12, "ωB97M-V_Gibbs_energy_at_1_bar_kJ_per_mol": {"298 K": 285, "500 K": 287, "700 K": 288}, "D3(BJ)_dispersion's_part_of_PBE0's_value_kJ_per_mol": -2.0}, "saddle_in_PBE0-D3(BJ)": {"imaginary_wavenumber_cm⁻¹": 714, "breaking": [{"bond": "C–H", "length_Å": 1.747, "order": 0.25}, {"bond": "N–C", "length_Å": 1.57, "order": 0.85}], "forming": [{"bond": "N–H", "length_Å": 1.121, "order": 0.6}], "moving_hydrogen's_intrinsic_charge_e": 0.28, "centre's_intrinsic_charge_e": 1.45, "atoms_Å": "Ti 0.000 0.000 0.000; C -0.815 0.041 -3.719; C -1.225 0.805 -2.477; C -1.941 2.111 -2.594; N -0.020 1.238 -1.569; C 1.193 1.719 -2.258; C 2.200 0.610 -2.510; C 1.809 2.842 -1.441; H -0.218 0.657 -4.393; H -1.724 -0.231 -4.255; H -0.267 -0.880 -3.498; H -1.803 0.119 -1.844; H -0.660 2.143 -1.407; H -1.728 2.637 -3.528; H -3.015 2.059 -2.415; H 0.865 2.141 -3.214; H 1.761 -0.227 -3.050; H 2.605 0.240 -1.564; H 3.036 0.992 -3.100; H 1.096 3.655 -1.304; H 2.118 2.477 -0.459; H 2.691 3.236 -1.949; C 1.833 0.973 2.239; O 1.376 0.407 1.049; H 2.494 1.817 2.019; H 2.397 0.233 2.813; H 0.999 1.333 2.849; C -2.934 0.387 0.881; O -1.544 0.394 0.772; H -3.300 -0.627 1.067; H -3.386 0.770 -0.038; H -3.240 1.029 1.711; C 0.760 -2.877 -0.811; O 0.121 -1.652 -0.647; H 0.128 -3.686 -0.436; H 1.714 -2.900 -0.275; H 0.954 -3.055 -1.873"}}, "rates": {"method": "Transition-state theory for this one path, with no tunnelling or recrossing. It's capped where the step or its reverse would outrun the collisions of hard spheres 5 Å across. It's the forward rate alone, in the high-pressure limit, so a small molecule at a reactor's pressure can be far slower, and a surface far faster. The rates aren't checked against measurements, and an error of 10 kJ/mol changes one 8-fold at 300 °C. The methods share their entropies, whose error can be tenfold too, and isn't in the spread.", "200 °C": {"log10_of_the_rate_per_s": {"ωB97M-V": -18.7, "PBE0-D3(BJ)": -17.8, "r²SCAN-D4": -16.8, "ωB97M(2)": -18.6, "CCSD(T)": -18.6}, "spread_across_methods_in_powers_of_ten": 1.8, "in_ωB97M-V": {"set_by": "the saddle", "ΔH_kJ_per_mol": 282, "log10_of_the_prefactor_of_exp(−ΔH/RT)_per_s": 12.4}}, "300 °C": {"log10_of_the_rate_per_s": {"ωB97M-V": -13.1, "PBE0-D3(BJ)": -12.5, "r²SCAN-D4": -11.6, "ωB97M(2)": -13.1, "CCSD(T)": -13.1}, "spread_across_methods_in_powers_of_ten": 1.5, "in_ωB97M-V": {"set_by": "the saddle", "ΔH_kJ_per_mol": 282, "log10_of_the_prefactor_of_exp(−ΔH/RT)_per_s": 12.6}}, "400 °C": {"log10_of_the_rate_per_s": {"ωB97M-V": -9.2, "PBE0-D3(BJ)": -8.6, "r²SCAN-D4": -7.9, "ωB97M(2)": -9.2, "CCSD(T)": -9.2}, "spread_across_methods_in_powers_of_ten": 1.3, "in_ωB97M-V": {"set_by": "the saddle", "ΔH_kJ_per_mol": 282, "log10_of_the_prefactor_of_exp(−ΔH/RT)_per_s": 12.6}}}, "species": [{"species": "Ti(NiPr2)(OMe)3", "name": "(diisopropylamido)trimethoxotitanium", "formula": "C9H23NO3Ti", "spin": "singlet", "starts_relaxed": {"by the learned potential": 48, "by DFT, until clearly higher": 2}, "in_PBE0-D3(BJ)": {"bonds_to_the_centre": [{"ligand": "NiPr2", "count": 1, "distances_Å": {"Ti–N": 1.883}, "bond_order": 1.01, "relaxed_force_constant_N_per_m": 325, "ligand's_intrinsic_charge_e": -0.28}, {"ligand": "OMe", "count": 1, "distances_Å": {"Ti–O": 1.79}, "bond_order": 0.98, "relaxed_force_constant_N_per_m": 344, "ligand's_intrinsic_charge_e": -0.37}, {"ligand": "OMe", "count": 2, "distances_Å": {"Ti–O": 1.801}, "bond_order": 0.93, "relaxed_force_constant_N_per_m": 326, "ligand's_intrinsic_charge_e": -0.4}], "angles_degrees": {"N–Ti–O": [108, 110], "O–Ti–O": [108, 112]}, "centre's_charge_e": {"intrinsic": 1.45, "Bader": 2.26}, "dipole_moment_D": 0.97, "highest_filled_level_eV": -6.1, "orbital_gap_eV": 5.57, "zero_point_energy_kJ_per_mol": 838.3, "entropy_at_298_K_J_per_mol_K": 651, "strongest_harmonic_infrared_bands_[cm⁻¹,km/mol]": [[624, 221], [1171, 261], [1195, 885], [1225, 254], [2995, 220]], "atoms_Å": "Ti 0.000 0.000 0.000; C -0.788 -0.156 -3.793; C -1.031 0.616 -2.500; C -1.741 1.940 -2.755; N 0.181 0.776 -1.706; C 1.275 1.537 -2.294; C 2.545 0.700 -2.367; C 1.522 2.840 -1.542; H -0.131 0.395 -4.469; H -1.730 -0.328 -4.319; H -0.327 -1.121 -3.582; H -1.717 0.001 -1.898; H -1.125 2.606 -3.363; H -2.681 1.780 -3.288; H -1.957 2.442 -1.810; H 0.991 1.798 -3.320; H 2.373 -0.212 -2.942; H 2.864 0.415 -1.362; H 3.357 1.258 -2.837; H 0.616 3.446 -1.508; H 1.828 2.627 -0.516; H 2.312 3.423 -2.022; C 1.956 1.022 2.130; O 1.429 0.473 0.968; H 2.685 1.800 1.880; H 2.466 0.254 2.719; H 1.172 1.472 2.749; C -2.890 0.302 0.927; O -1.535 0.554 0.761; H -3.093 -0.775 0.962; H -3.472 0.734 0.103; H -3.246 0.748 1.861; C 0.130 -2.866 -1.061; O -0.102 -1.788 -0.219; H -0.787 -3.155 -1.586; H 0.477 -3.730 -0.485; H 0.893 -2.630 -1.812"}}, {"species": "Ti(NHiPr)(OMe)3", "name": "(isopropylamido)trimethoxotitanium", "formula": "C6H17NO3Ti", "spin": "singlet", "starts_relaxed": {"by the learned potential": 40, "by DFT, until clearly higher": 3}, "in_PBE0-D3(BJ)": {"bonds_to_the_centre": [{"ligand": "NHiPr", "count": 1, "distances_Å": {"Ti–N": 1.891}, "bond_order": 1.02, "relaxed_force_constant_N_per_m": 319, "ligand's_intrinsic_charge_e": -0.32}, {"ligand": "OMe", "count": 2, "distances_Å": {"Ti–O": 1.797}, "bond_order": 0.95, "relaxed_force_constant_N_per_m": 347, "ligand's_intrinsic_charge_e": -0.39}, {"ligand": "OMe", "count": 1, "distances_Å": {"Ti–O": 1.787}, "bond_order": 0.99, "relaxed_force_constant_N_per_m": 366, "ligand's_intrinsic_charge_e": -0.37}], "angles_degrees": {"N–Ti–O": [106, 109, 112], "O–Ti–O": [106, 111, 113]}, "centre's_charge_e": {"intrinsic": 1.46, "Bader": 2.28}, "dipole_moment_D": 0.48, "highest_filled_level_eV": -6.48, "orbital_gap_eV": 5.82, "zero_point_energy_kJ_per_mol": 616.8, "entropy_at_298_K_J_per_mol_K": 572, "strongest_harmonic_infrared_bands_[cm⁻¹,km/mol]": [[666, 182], [1169, 245], [1193, 752], [1208, 288], [3002, 314]], "atoms_Å": "Ti 0.000 0.000 0.000; C -2.012 -2.572 -0.441; C -2.477 -1.692 0.705; C -3.913 -1.231 0.490; N -1.587 -0.559 0.863; H -1.003 -2.945 -0.262; H -2.678 -3.427 -0.565; H -2.008 -2.008 -1.379; H -2.455 -2.300 1.622; H -4.246 -0.591 1.310; H -3.989 -0.658 -0.438; H -4.594 -2.083 0.429; H -1.896 0.055 1.608; C -1.425 1.030 -2.492; O -0.414 0.604 -1.641; H -1.373 2.114 -2.639; H -2.414 0.785 -2.089; H -1.323 0.550 -3.471; C 1.706 2.107 1.467; O 0.661 1.311 1.018; H 1.908 2.918 0.759; H 2.623 1.522 1.594; H 1.447 2.553 2.432; C 1.763 -2.125 -1.235; O 1.153 -1.354 -0.253; H 1.587 -1.709 -2.234; H 2.843 -2.171 -1.065; H 1.373 -3.149 -1.216"}}, {"species": "propene", "name": "propene", "formula": "C3H6", "smiles": "C=CC", "spin": "singlet"}], "run_times": ["search over shapes, conformers and spins, with the learned potential OrbMol-v2, 3 runs (9 to 37 atoms): 18 to 819 s each on 4 vCPUs (AMD EPYC).", "PBE0-D3(BJ) relaxations and vibrations, in the DFT code, 2 runs (28 to 37 atoms): 571 to 638 s each on 16 vCPUs (AMD EPYC).", "single points in four functionals, with PBE0's charges and bond orders, in the DFT code, 3 runs (28 to 37 atoms): 179 to 486 s each on 16 vCPUs (AMD EPYC).", "PBE0-D3(BJ) relaxations and vibrations, in the DFT code (9 atoms): 12 s on 4 vCPUs (AMD EPYC).", "single points in four functionals, with PBE0's charges and bond orders, in the DFT code (9 atoms): 27 s on 4 vCPUs (AMD EPYC).", "CCSD(T) in a triple-zeta basis, and MP2 in a quadruple-zeta one, in the DFT code, 3 runs (28 to 37 atoms): 48 to 102 s each on one H200.", "CCSD(T) in a triple-zeta basis, and MP2 in a quadruple-zeta one, in the DFT code (9 atoms): 7 s on 8 vCPUs (AMD EPYC).", "search for the saddle point, with the learned potential OrbMol-v2 (37 atoms): 1,436 s on 4 vCPUs (AMD EPYC).", "PBE0-D3(BJ) saddle search and vibrations, in the DFT code (37 atoms): 551 s on 16 vCPUs (AMD EPYC)."]}